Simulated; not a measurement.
{"formula": "Bi2MgO6", "space_group": "P4_2/mnm", "property": "point defect", "of": {"defect": "interstitial O"}, "method": {"name": "HSE06 supercell at one k-point, with the atoms held where r²SCAN left them after a search in PBEsol, and corrected for its size", "program": "VASP 6.6.1, with our DFT code for the band gap and the permittivities, and pydefect 0.10.1 for the correction", "known_error": "This sort of defect wasn't checked systematically, but donors' levels deeper than 0.1 eV were 0.3 eV from measured ones on average, and anion vacancies' 0.5 eV."}, "notes": ["Charges from +2 to −2 were calculated, in a supercell of 72 atoms whose images lie 9.7 Å apart. There, at one mean-value k-point, away from Γ, VASP relaxed 15 defect structures with PBEsol, and then, with r²SCAN, the best at each charge that the defect held. A relaxation stops, often at its first step in the second functional, once it is predicted to gain under 4 meV more in the first or 8 meV in the second, and that gain is counted. One that runs out of steps may have up to 50 meV left. The size correction (after Kumagai and Oba) uses a static permittivity of 12.0 to 16.0 by axis, from our DFT code's perturbation theory with r²SCAN. That functional gives this crystal a direct gap of only 0.10 eV, so the permittivity is a rough one, from a coarse k-mesh that avoids the points of high symmetry.", "Each charge's spin was chosen in PBEsol, at a k-point that splits degenerate levels, so a higher one may be the true one. Only its likeliest places were calculated, so a lower one may have been missed. Only the nearest neighbours are listed, so longer bonds may be left out.", "The remaining notes are on the crystal's structure and ground state.", "The ground state's two gaps alone don't show whether spin–orbit coupling has inverted the bands."], "caution": "Some of these results are doubtful; see the notes after them.", "values": {"host_band_gap_eV": 1.04, "stable_charges": [2, 1, 0], "further_charges_may_be_stable": true, "transition_levels": [{"charges": "+2/+1", "above_valence_band_eV": 0.86, "below_conduction_band_eV": 0.18}, {"charges": "+1/0", "above_valence_band_eV": null, "below_conduction_band_eV": null}]}, "structure": {"cell": {"a": 4.843, "c": 9.762}, "sites": [["Bi", "4e", 0, 0, 0.333], ["Mg", "2a", 0, 0, 0], ["O", "4f", 0.3035, 0.3035, 0], ["O", "8j", 0.3075, 0.3075, 0.3344]], "relaxed_in": "r²SCAN", "starting_structure": "a calculated one from the Materials Project"}, "ground_state": {"method": "r²SCAN", "program": "our DFT code", "energy_above_hull_meV_per_atom": 14, "magnetic_order": "none"}, "notes_on_the_results": {"notes": ["VASP then ran HSE06 on three of the defect's structures and on the perfect cell, with the atoms held. Those are the states that were stable in r²SCAN or might become so, and the hybrid hasn't tested any other charge. The valence-band top is the perfect cell's highest level, moved by r²SCAN's step from its k-point to the true top, and the gap of 1.0 eV is HSE06's by our DFT code. These values leave out spin–orbit coupling, which widens the ground state's gap by 0.04 eV.", "As the Fermi level rises through the gap, the defect's charge goes from +2 to +1, then 0. (+2/+1) lies 0.86 eV above the valence-band top and 0.18 eV below the conduction-band bottom. (+1/0) isn't settled: at a charge of 0, a further electron may well be held like the one before it, but this method can't show by how much. It isn't known whether the defect can turn negative.", "Counting from the valence-band top, the study from r²SCAN's energies, in the same gap, has (+2/+1) at 0.81 eV; (+1/0) at 1.03 eV.", "At a charge of +1, with one unpaired electron and 91% of the atoms' spin on two O, it has 1 O at 1.33 Å, and one O atom has moved 0.7 Å away from it. At a charge of +2, it has 2 O at 1.45 Å.", "At a charge of +1, HSE06 leaves a force of 1.2 eV/Å, net of any in the perfect cell, on an atom, so that state might gain up to some tenths of an eV by relaxing.", "Not every starting structure settled in the search for a distortion that traps an electron at a charge of +2, so a lower state at a charge of +1 may have been missed.", "These further numbers aren't settled. By HSE06's own states, at +2, +1 and 0, (+1/0) lies 0.03 eV inside the conduction band.", "In r²SCAN the crystal's bands meet or nearly do, so its step to the valence-band top is rough.", "The remaining notes are on the crystal's structure and ground state.", "In r²SCAN, a gap as narrow as this crystal's is often half the real one, or less."]}, "run_times": {"this_property": ["Our DFT code, HSE06 single point (18 atoms, 64 k-points): 32 s on 16 vCPUs (AMD EPYC).", "Our DFT code, r²SCAN single point with band energies (18 atoms, 72 k-points, bands at 4 k-points): 19 s on 4 vCPUs (Intel Xeon).", "Our DFT code, r²SCAN DFPT permittivity and Born charges with their ground state (18 atoms, 75 k-points): 2.5 min on 16 vCPUs (AMD EPYC).", "Our DFT code, r²SCAN DFPT Γ-point phonons with their ground state (18 atoms, 75 k-points): 15 min on 16 vCPUs (AMD EPYC).", "pydefect, finite-size charge corrections, 14 runs: 2 to 3 s each on 4 vCPUs, summing to 38 s.", "Its runs, timed or not, include those on the perfect crystal, and the semilocal search for the defect's structures."]}}